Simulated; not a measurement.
{"formula": "Nb6Mo5Fe", "space_group": "Immm", "property": "altermagnetism and spin splitting", "method": {"name": "r²SCAN", "program": "dft", "known_error": "Its classing of a given order agreed with a second analysis for all 137 antiferromagnets in our tests, so it is as sure as the calculated order and structure."}, "notes": ["In the calculated order, spins are opposed in all of the Fe–Fe pairs at 4.52 Å and in none at 6.40 Å. The real crystal's pattern can be another.", "The remaining notes are on the crystal's structure and ground state.", "r²SCAN puts the magnetic metals Cr, Fe and Co too low in energy beside many of their compounds, so one that has been made can seem unstable, most of all where that element is among its competing phases.", "r²SCAN can give a metal moments that are too large, or that the real one lacks, and can choose the wrong order."], "caution": "The crystal's structure or ground state is in some doubt; see the notes after the results.", "values": {"is_altermagnet": false, "largest_spin_moment_within_a_sphere_μB": 2.19}, "structure": {"cell": {"a": 4.522, "b": 6.402, "c": 13.585}, "sites": [["Nb", "4g", 0, 0.2508, 0], ["Nb", "8l", 0, 0.2496, 0.3342], ["Mo", "2b", 0, 0.5, 0.5], ["Mo", "4i", 0, 0, 0.1668], ["Mo", "4j", 0.5, 0, 0.3356], ["Fe", "2c", 0.5, 0.5, 0]], "relaxed_in": "r²SCAN", "starting_structure": "a calculated one from the Alexandria database"}, "ground_state": {"method": "r²SCAN", "program": "dft", "energy_above_hull_meV_per_atom": 36, "magnetic_order": "antiferromagnetic"}, "notes_on_the_results": {"notes": ["It isn't an altermagnet, since a translation takes one spin's atoms to the other's, which makes the two spins' bands the same at every k-point. None of the orders that were searched is one.", "The remaining notes are on the crystal's structure and ground state.", "A non-collinear magnetic order, of which none was calculated, is likely to be lower."]}}